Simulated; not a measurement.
{"formula": "Ca5YTe6", "space_group": "C2/m", "property": "Bader charges", "method": {"name": "r²SCAN+rVV10, with Bader's analysis of the density", "program": "our DFT code", "known_error": "In our tests on over 100 crystals, our DFT code's and VASP's mean charges of an element differed by 0.01 e in the median, and by about 0.3 e at most, in perchlorates, where our DFT code's match a calculation with all the electrons."}, "notes": ["A Bader charge is not an oxidation state: in a salt it's usually smaller, and in an alloy it also counts how the atoms share the space.", "Our own script averages the atoms' charges, and gives any maximum of the density on a bond between two like atoms of a non-metal or metalloid to those atoms.", "Electrons between the atoms, as in an electride, count as an atom's unless the density has a maximum there.", "The values leave out spin–orbit coupling."], "values": {"mean_charges_e": {"Ca": 1.44, "Y": 1.79, "Te": -1.5}, "mean_basin_volumes_Å3": {"Ca": 14.7, "Y": 17.2, "Te": 47.2}}, "structure": {"cell": {"a": 7.709, "b": 13.349, "c": 7.708, "beta": 109.48}, "sites": [["Ca", "2a", 0, 0, 0], ["Ca", "4g", 0, 0.332, 0], ["Ca", "4h", 0, 0.1664, 0.5], ["Y", "2d", 0, 0.5, 0.5], ["Te", "4i", 0.254, 0, 0.7479], ["Te", "8j", 0.2469, 0.3355, 0.7473]], "relaxed_in": "r²SCAN+rVV10", "starting_structure": "a calculated one from the Alexandria database"}, "ground_state": {"method": "r²SCAN+rVV10", "program": "our DFT code", "energy_above_hull_meV_per_atom": 17, "magnetic_order": "none"}, "notes_on_the_results": {"notes": ["The remaining notes are on the crystal's structure and ground state.", "The ground state's Fermi level lies about 0.6 eV above a gap of about 1.6 eV, with 1 electron between them for every 12 atoms."]}, "run_times": {"this_property": ["Our DFT code, r²SCAN+rVV10 single point with Bader charges (12 atoms, 252 k-points): 21 s on 16 vCPUs (AMD EPYC)."]}}